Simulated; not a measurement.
{"formula": "PdSe2", "space_group": "Pbca", "property": "an insulator's quasiparticle gap, as photoemission measures it", "method": {"name": "a repeat of G₀W₀, starting from the crystal as relaxed in r²SCAN", "program": "VASP 6.6.1", "settings": {"start": "r²SCAN"}, "as_run": ["G₀W₀ was repeated only on a coarser k-mesh and with the smaller bases, with no estimate of the repeat's own error. The corrections for finer meshes and for the largest basis are our DFT code's in both results, and are unchecked."], "by_quantity": ["band gap, least direct gap: G₀W₀ from r²SCAN"], "the_first_calculation_in_general": "One step of many-body perturbation theory corrects a starting functional's band edges for screened exchange and correlation. Excitons, phonons and spin–orbit coupling, which usually lower absorption edges, are left out. Started from r²SCAN it averaged 0.1 eV above 24 simple solids' measured gaps, and started from HSE06 0.3, scattering by 0.2. From r²SCAN, shallow filled d levels left gaps too narrow, by 1.4 eV in CuCl and 0.5 in ZnO, probably partly because our basis is incomplete. Our DFT code calculates the quasiparticle levels. Our own scripts extrapolate them in plane waves and k-points, interpolate the corrections onto the crystal's denser bands, and for heavy atoms may estimate spin–orbit coupling from its effect in r²SCAN."}, "caution": "Some of these results are doubtful; see the notes after them.", "values": {"band_gap_by_G₀W₀_from_r²SCAN_in_eV": 0.88, "least_direct_gap_by_G₀W₀_from_r²SCAN_in_eV": 1.42, "excess_of_the_least_direct_gap_over_the_band_gap_by_G₀W₀_from_r²SCAN_in_eV": 0.53}, "structure": {"cell": {"a": 5.763, "b": 5.905, "c": 8.142}, "sites": [["Pd", "4a", 0, 0, 0], ["Se", "8c", 0.1113, 0.119, 0.4111]], "relaxed_in": "r²SCAN", "starting_structure": "a measured one from the Crystallography Open Database"}, "notes_on_the_results": {"notes": ["VASP repeated G₀W₀ from r²SCAN on the ground state's structure, with its own PAW files, on 8 k-points. A band edge lies off that mesh, so the two codes are taken to differ there as they do on it. VASP also repeated the runs that extrapolate the basis, up to a cutoff of 165 eV in the screening, on a coarse mesh. The corrections for finer meshes and higher cutoffs are our DFT code's.", "Band gap by G₀W₀: 0.88 eV with VASP's runs in place of those of our DFT code, against 0.84 from our DFT code alone. The least direct gap is 1.42 eV, against 1.38.", "G₀W₀ was repeated only on a coarser k-mesh and with the smaller bases, with no estimate of the repeat's own error. The corrections for finer meshes and for the largest basis are our DFT code's in both results, and are unchecked."]}, "run_times": {"this_calculation": ["VASP, G₀W₀@r²SCAN quasiparticle energies with their ground state, 3 runs (12 atoms): from 4.5 min (2 k-points, 816 bands, 105 eV screening cutoff) to 17 min (8 k-points, 768 bands, 100 eV screening cutoff) on 16 vCPUs (AMD EPYC), summing to 27 min.", "VASP, G₀W₀@r²SCAN quasiparticle energies with their ground state (12 atoms, 2 k-points, 1,440 bands, 165 eV screening cutoff): 8.8 min on 60 vCPUs (AMD EPYC).", "Together these used 16 vCPU-hours."]}}